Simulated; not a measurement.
{"fragment": "Ru(CO)5", "formula": "RuC5O5", "covered_by": "O*, 16 in the cell, or 10.1 a nm²", "face": "Ru(0001)", "about": "Part of a network of reactions for the thermal atomic layer deposition of Ru on itself. The slab was cut from the crystal at rev-vdW-DF2's lattice (a = 2.711, c = 4.276 Å), and is 6.4 Å thick, with its lowest 50% of atoms held. In rev-vdW-DF2's tests of this slab with Cl, CO and an adatom, a finer k-mesh than the energies' moved an energy of adsorption by up to 0.01 eV (0.5%), a wider cell (where the site was the same) by 0.01 eV (0.6%), and more held layers by 0.07 eV (3.3%), where the percentages are of those energies' mean size.", "method": "Plane-wave PAW DFT in our DFT code. rev-vdW-DF2 made the structures and vibrations, from starts that learned potentials proposed, and r²SCAN+rVV10, optB88-vdW and RPBE are single points on those structures. optB88-vdW is close kin to rev-vdW-DF2, so their agreement shows little. RPBE has no dispersion, so it binds large fragments too weakly, to the slab and to each other. A star marks what is adsorbed. Energies are electronic, with no zero-point energy unless they say so. PET-MAD ran with D3 dispersion. The slab is Ru100, with its lowest 50 atoms held, in a cell of 1.59 nm² by 25 Å, with a dipole correction. Its k-mesh is 2×2 shifted for structures and 3×3 shifted for energies, which are extrapolated from a Gaussian smearing of 0.2 eV. Each energy had a search for lower electronic states. rev-vdW-DF2's also tested for a magnet, and the other methods have spin only where it found one. In a bond or a structure the slab's atoms are marked (s) and the layer's (l), and z is from the slab's highest atom under the layer alone. Atoms count as bonded within 1.22 times the sum of their covalent radii plus 0.1 Å, and hollows of different stacking aren't told apart. Wavenumbers are with the slab held still, so by the reduced mass the stretch of a bond to one of its atoms is too low, by up to about half where that atom is much the lighter. The layer is held still too, so the stretch of a heavy atom's bond to one of its light atoms can be several times too low. The layer's copies are spectators, and whatever the equation names is added to them. Every structure has that same count, which stay whole on the slab but are arranged anew, and its energy is taken against the layer alone, as its own search arranged it, which needn't be the lowest way. What is added can squeeze the spectators into the rest of a small cell, which can cost more than on a wide face at this coverage. Only a metal atom that is added, bare or in a complex, may bond to spectators, and not if one of its ligands is their like. Any other bond to one counts as another species, and so as another step. Whether such a layer would form, or last at a process's temperature, isn't tested here.", "the_layer_alone_in_rev-vdW-DF2": {"copies_by_their_bonds": {"O to 3 Ru": 16}}, "known_errors": ["Against 9 binding energies of H, O and small molecules on Ru, Rh and Ir, derived from measurements, the mean absolute error was 0.33 eV (29% of the mean size) in rev-vdW-DF2, 0.49 (43%) in r²SCAN+rVV10, 0.33 (29%) in optB88-vdW and 0.29 (25%) in RPBE. In rev-vdW-DF2, all of them were too strong. RPBE's error is mostly that of NH₃ and two alkanes, which it binds too weakly or not at all. In rev-vdW-DF2, 7 differences between them of over 0.2 eV (0.61 on average) were 25% off, and 100% had the right sign. So rev-vdW-DF2 missed our pass mark (0.2 eV and 25%, with differences under 50% off and 85% right in sign). Trends between faces are barely tested. No measured case had a halogen, a precursor or a large ligand, or was on Mo or a compound.", "In all 26 whole reactions that were checked against tabulated enthalpies (of metal halides, carbonyls and RuO₄), all four methods put the way from the gaseous precursor to the film too far uphill, by a mean 1.6 to 1.9 eV a molecule (47% to 57% of the mean size). Their spread doesn't show this error, and how it's shared among the steps is unknown.", "That check is of clean faces. Among spectators only two values were checked, water's binding among O on Ru and CO's barrier to burning among O on Rh (with 0.44 of a layer, against the measured 0.5), and the mean absolute error was 0.18 eV (20% of the mean size) in rev-vdW-DF2, 0.33 (37%) in r²SCAN+rVV10, 0.18 (21%) in optB88-vdW and 0.27 (30%) in RPBE. These are too few for a pass.", "A lower arrangement may exist. A fragment that is no step's reactant has seldom had such a start.", "Of 161 random states and tops on covered faces, a search twice as long from another seed found one lower by over 0.1 eV for 29 (18%), by 1.12 eV at most, and only a higher one for 25. It found one for 1 of the 2 that had none.", "In 14 random cases with no spin in the narrower cells, VASP's r²SCAN+rVV10 gave the saddles' heights over their two ends within 0.008 eV of this program's on average (1.0% of their mean size), and 0.04 eV at worst."], "search": "The learned potential PET-MAD relaxed 56 starts, and then 64 changes to the lowest. The starts brought the free molecule down onto the layer or into a hole in it, or took its poses from the clean face, so a lower form may lie behind a barrier. One more had DFT's state on the clean face, held while the spectators settled. Some were set aside, as it broke up (4 starts). Another learned potential relaxed the lowest again. DFT relaxed 5 of the proposed structures.", "reaction": "Ru(CO)5(g) → Ru(CO)5*", "its_energy_eV": {"covered": {"rev-vdW-DF2": -2.15, "r²SCAN+rVV10": -2.74, "optB88-vdW": -2.18, "RPBE": 0.03, "range": "2.77 eV, 156% of their mean size (0.59 eV without RPBE)", "signs": "too near zero to tell"}, "clean": {"rev-vdW-DF2": -4.55, "r²SCAN+rVV10": -5.32, "optB88-vdW": -4.32, "RPBE": -2.15}}, "rise_from_the_clean_face_eV": {"rev-vdW-DF2": 2.4, "r²SCAN+rVV10": 2.58, "optB88-vdW": 2.15, "RPBE": 2.18, "range": "0.43 eV, 18% of their mean size (0.43 eV without RPBE)", "signs": "agree"}, "entrance": "PET-MAD pressed the molecule through the layer onto the slab and lifted it off in several ways, and DFT relaxed only the highest point of the lowest one or two, with the height of its centre held and springs that keep its bonds from stretching far, which can raise it. A point whose layer then moved by over 0.8 Å is passed over, so the easiest way in may be lower. It lay 4.0 Å from the slab, and at -0.22 eV against the free molecule in rev-vdW-DF2. So no clear barrier over the gas was seen, but the potential may hide one further in.", "in_rev-vdW-DF2": {"bonded": "Ru to 3 Ru; C to 1 Ru (×2)", "bonded_on_the_clean_face": "Ru to 3 Ru; C to 3 Ru; C to 1 Ru (×2); C to 2 Ru; O to 1 Ru", "bonds_to_the_slab_Å": {"Ru1–Ru(s)": [2.67, 2.79, 2.83], "C4–Ru(s)": [1.92], "C8–Ru(s)": [1.93]}, "own_bonds_Å": {"Ru1–C2": 1.91, "C2–O3": 1.15, "Ru1–C4": 2.48, "C4–O5": 1.17, "Ru1–C6": 1.94, "C6–O7": 1.14, "Ru1–C8": 2.41, "C8–O9": 1.17, "Ru1–C10": 1.91, "C10–O11": 1.15}, "bader_charge_e": 0.05, "bader_charges_e": {"Ru1": 0.73, "C2": 1.02, "O3": -1.06, "C4": 0.79, "O5": -1.07, "C6": 1.02, "O7": -1.06, "C8": 0.8, "O9": -1.06, "C10": 1.0, "O11": -1.07}, "work_function_eV": {"the_layer_alone": 6.42, "with_it": 6.04}, "wavenumbers_cm-1": "47 54 68 76 88 96 98 106 109 113 149 180 240 289 342 388 394 405 407 421 426 440 443 456 484 525 539 555 1872 1886 2022 2034 2086", "to_the_nearest_spectators_Å": ["O9–O(l) 2.58", "C4–O(l) 2.81", "C4–O(l) 2.86"], "structure_Å": "Ru1 0.00 0.00 2.33; C2 0.33 1.67 3.18; O3 0.54 2.64 3.76; C4 -0.39 -2.39 1.83; O5 -0.42 -3.12 2.74; C6 -0.92 -0.63 3.92; O7 -1.43 -0.97 4.88; C8 -2.18 0.97 1.97; O9 -2.78 1.26 2.92; C10 1.68 -0.61 2.99; O11 2.68 -0.91 3.46; Ru(s) -1.64 0.73 0.14; Ru(s) -0.36 -1.60 0.08; Ru(s) 0.98 0.71 -0.05; O(l) -4.48 2.37 1.32; O(l) -3.03 -3.11 1.18; O(l) 2.32 -3.04 1.17"}, "doubts": ["Some of these results are doubtful; see the notes after them."], "notes_on_the_results": {"doubts": ["In rev-vdW-DF2 1 of 5 starts of Ru(CO)5* didn't stay as they were. The lowest of those became Ru(CO)4* + CO*, 0.46 eV above the given state, which may be short-lived.", "Ru(CO)5* on the clean face has a ligand that touches its Ru only by another atom than the usual C, which is 2.73 Å away.", "Ru(CO)5* on the clean face has a ligand that touches its Ru only by another atom than the usual C, which is 2.76 Å away.", "In rev-vdW-DF2 2 of 4 starts of Ru(CO)5* on the clean face didn't stay as they were. The lowest of those became Ru(CO)3* + 2 CO*, 0.07 eV above the given state, which may be short-lived.", "On PET-MAD 85 of 112 starts of Ru(CO)5* on the clean face broke up, so it may split as it lands. Its state is only the lowest that stayed whole."]}, "run_times": ["a search for a fragment's layers with the learned potential PET-MAD (137 atoms): 3,325 s on 16 vCPUs (AMD EPYC).", "anneals by molecular dynamics, and relaxations with a learned potential, and not DFT (116 atoms): 103 s on one shared H100.", "relaxations with a learned potential, and not DFT, 2 runs (116 to 127 atoms): 1 to 2 s each on one shared H100.", "rev-vdW-DF2 relaxation of a slab in our DFT code, 9 runs (116 to 127 atoms): 72 to 939 s each on 16 vCPUs (AMD EPYC, Intel Xeon).", "rev-vdW-DF2 single point on a slab in our DFT code, with a search for lower electronic states, 7 runs (116 to 127 atoms): 48 to 2,146 s each on 16 vCPUs (AMD EPYC, Intel Xeon).", "a search for a fragment's poses with the learned potential PET-MAD (111 atoms): 2,005 s on 16 vCPUs (AMD EPYC).", "a search for a fragment's poses among spectators with the learned potential PET-MAD (127 atoms): 1,653 s on 16 vCPUs (AMD EPYC).", "a search for spectators' places around a held fragment with the learned potential PET-MAD (127 atoms): 96 s on 16 vCPUs (AMD EPYC).", "r²SCAN+rVV10 single point on a slab in our DFT code, with a search for lower electronic states, 4 runs (116 to 127 atoms): 282 to 599 s each on 16 vCPUs (AMD EPYC, Intel Xeon).", "optB88-vdW single point on a slab in our DFT code, with a search for lower electronic states, 4 runs (116 to 127 atoms): 92 to 462 s each on 16 vCPUs (AMD EPYC, Intel Xeon).", "RPBE single point on a slab in our DFT code, with a search for lower electronic states, 4 runs (116 to 127 atoms): 77 to 133 s each on 16 vCPUs (AMD EPYC, Intel Xeon).", "rev-vdW-DF2 force constants of an adsorbate by finite differences in our DFT code, 2 runs (127 atoms): 1,214 to 3,553 s each on 16 vCPUs (AMD EPYC, Intel Xeon).", "rev-vdW-DF2 relaxation with a molecule's height held in our DFT code, with the learned potential PET-MAD choosing the steps, 2 runs (127 atoms): 669 to 1,074 s each on 16 vCPUs (Intel Xeon)."]}